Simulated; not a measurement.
{"formula": "CuAl", "space_group": "P2_13", "property": "Bader charges", "method": {"name": "r²SCAN, with Bader's analysis of the density", "program": "our DFT code", "known_error": "In our tests on over 100 crystals, our DFT code's and VASP's mean charges of an element differed by 0.01 e in the median, and by about 0.3 e at most, in perchlorates, where our DFT code's match a calculation with all the electrons."}, "notes": ["A Bader charge is not an oxidation state: in a salt it's usually smaller, and in an alloy it also counts how the atoms share the space.", "Our own script averages the atoms' charges, and gives any maximum of the density on a bond between two like atoms of a non-metal or metalloid to those atoms.", "Electrons between the atoms, as in an electride, count as an atom's unless the density has a maximum there."], "caution": "The crystal's structure or ground state is in some doubt; see the notes after the results.", "values": {"mean_charges_e": {"Cu": -1.42, "Al": 1.42}, "mean_basin_volumes_Å3": {"Cu": 18.2, "Al": 8.5}}, "structure": {"cell": {"a": 4.741}, "sites": [["Cu", "4a", 0.1007, 0.1007, 0.1007], ["Al", "4a", 0.4005, 0.4005, 0.4005]], "relaxed_in": "r²SCAN", "starting_structure": "a calculated one from the Alexandria database"}, "ground_state": {"method": "r²SCAN", "program": "our DFT code", "energy_above_hull_meV_per_atom": 72, "magnetic_order": "none"}, "notes_on_the_results": {"notes": ["The remaining notes are on the crystal's structure and ground state.", "The crystal lies 72 meV per atom above another structure of this formula, a measured one (COD 9017528) in space group C2/m."]}, "run_times": {"this_property": ["Our DFT code, r²SCAN single point with Bader charges (8 atoms, 864 k-points): 35 s on 4 vCPUs (AMD EPYC)."]}}